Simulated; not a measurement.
{"formula": "NbPtSi", "space_group": "P-62m", "property": "orbital make-up of the electronic states", "method": {"name": "r²SCAN, with Löwdin's projections of the states", "program": "our DFT code", "known_error": "In our tests on 61 crystals, our DFT code and VASP agreed within 0.05 eV on a centre and 1 point on a share nine times in ten, but another choice of orbitals often changes a share by 10 to 60% of itself, and typically moves a centre by 0.1 eV, or by 0.3 for an early metal's d and 0.7 for a metal's p."}, "notes": ["Our DFT code projects the states on free atoms' orbitals, made orthogonal by Löwdin's method, and our own script averages over energy, so counts and shares are approximate.", "A shell's centre is the mean energy of the middle 80% of its filled states, over all its element's atoms, and its marks are the means around their 10% and 90% points. Its count includes its share of the bonds, so a formally empty shell has one too.", "Energies are from the Fermi level, and states are counted down to −12 eV, or −17 for Nb 4d and Si 3p. A shell may have gaps between its marks, so its centre is a mean and needn't be a level. Weight in a distant band can pull a mark far out, and the centre too.", "Densities of states are of both spins, and are converged to about 5%, except beside narrow peaks and in dips. Those at the Fermi level are averaged over about 0.1 eV, so beside a steep edge they take in its tail.", "The rest of the states lies in shells that aren't named, such as most elements' outer s, or in no orbital, as between the atoms. Most metals' empty p shells aren't projected on, so their neighbours' counts and shares take in part of that weight.", "These states are calculated without spin–orbit coupling, which would split Pt 5d."], "values": {"filled_shells": {"Nb 4d": {"electrons_per_atom": 4.4, "centre_eV": -2.74, "lower_mark_eV": -7.0, "upper_mark_eV": -0.4}, "Pt 5d": {"electrons_per_atom": 8.9, "centre_eV": -4.75, "lower_mark_eV": -6.9, "upper_mark_eV": -2.1}, "Si 3p": {"electrons_per_atom": 2.9, "centre_eV": -4.55, "lower_mark_eV": -7.2, "upper_mark_eV": -1.5}}, "states_at_the_fermi_level_per_eV_per_atom": 0.59, "mean_states_per_eV_per_atom_in_ranges_from_the_fermi_level": {"−1.5 to 0 eV": 0.58, "−0.3 to 0 eV": 0.61, "0 to 0.3 eV": 0.61, "0 to 1.5 eV": 0.65}, "shares_at_the_fermi_level_percent": {"Nb 4d": 73, "Pt 5d": 15, "Si 3p": 4, "the rest": 8}, "states_at_the_fermi_level_per_eV_per_atom_of_its_element": {"Nb 4d": 1.3, "Pt 5d": 0.26, "Si 3p": 0.071}}, "structure": {"cell": {"a": 6.4, "c": 3.864}, "sites": [["Nb", "3f", 0.4077, 0, 0], ["Pt", "3g", 0.7376, 0, 0.5], ["Si", "1a", 0, 0, 0], ["Si", "2d", "1/3", "2/3", 0.5]], "relaxed_in": "r²SCAN", "starting_structure": "a calculated one from the Open Quantum Materials Database"}, "ground_state": {"method": "r²SCAN", "program": "our DFT code", "energy_above_hull_meV_per_atom": 50, "magnetic_order": "none"}, "notes_on_the_results": {"notes": ["Within 1.5 eV of the Fermi level the density of states, per eV and atom and averaged over about 0.1 eV, is highest (1.02) at +1.20 eV. It stays above half of that from −0.23 to +1.43 eV. Within 1.5 eV of the Fermi level it is lowest (0.35) at −0.60 eV.", "The remaining notes are on the crystal's structure and ground state.", "The crystal lies 50 meV per atom above another structure of this formula, a measured one (COD 1522281) in space group Pnma."]}, "run_times": {"this_property": ["Our DFT code, r²SCAN single point with density of states (9 atoms, 441 k-points, 2,448-point k-mesh for the density of states): 11 s on 16 vCPUs (AMD EPYC)."]}}